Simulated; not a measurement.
{"material": "amorphous SiO₂/largely crystalline HfO₂ with an oxide layer of 50% P and 50% Yb, at 3.6×10¹⁴ cations/cm²", "family": "thinner and thicker dipole layers between amorphous silica and largely crystalline hafnia", "design": {"dopant": "P", "codopant": "Yb", "share": 50, "cations": 4}, "added_cations_1e14_per_cm2": {"P": 1.81, "Yb": 1.81}, "method": "Learned potentials made this structure. NEP89 quenched the two films, and PET-MAD relaxed them, and then, with every mass set to 25 u, melted the middle of the stack at 5000 K, held it at 3200 K for 4.5 ps, cooled it to 1400 K in 9 ps and then to 100 K, and relaxed it. r²SCAN in VASP at 420 eV (PAW, Γ point, dipole correction) then relaxed it for up to 12 steps, towards 0.12 eV/Å. Atoms tagged 0 stayed where the potentials put them, and those tagged 2 moved as one body. A threshold shift is the vacuum step of a blank, which is the same stack with a layer of HfO₂, less this stack's. The learned potential is poor for open 4f shells, so it melted Lu in place of Yb, and only the DFT relaxation tells the two apart. There Yb is trivalent, with its 4f electrons held in the core, so their levels are left out of the gap. In trials with P alone, at eight cations a cell, no chain of bonds joined the silica to the hafnia in 3 of 16 cells. The shift of such a cell is that of two separate faces with the oxide between them, and not of a bonded gate stack. Our DFT code has no PAW file of Eu, Gd or Yb with 4f in the core, so VASP calculated these cells. The undoped ones are our DFT code's. The blank's layer has as many cations as this one. What HSE06 adds to the blank is taken from a blank with eight. No cell was tested for whether bonds still join the silica to the hafnia.", "check_against_measurements": "At this dose the method failed its check. With La, Al and Y, mean shifts from the blank were 0.165 V off, where predicting no shift gives 0.166, though the three came out in the measured order. From the stack with no layer, which wasn't the check's zero, they were 0.05 V off. The measured values were interpolated or scaled from other doses, and the other elements and quantities are unchecked at this one. No measured shift was compared for P. No measured shift was compared for Yb.", "limits": "There is no silicon channel, gate metal or fixed charge, and the layer was put at the interface by hand. The potentials have no explicit long-range electrostatics. PET-MAD's energies favour large dipoles more than r²SCAN's do, so it probably exaggerates differences between layers. The slab's free faces can set its gap. The melt's height is fixed by an assumed volume for each oxide, which the added thickness mostly repeats.", "note": "This is one small glass. Its step scatters from glass to glass by 0.6 to 1.2 V, depending on the layer, so only the mean of many is a prediction. A state's shares are of its weight inside VASP's PAW spheres, and another division would give other shares.", "zero_of_the_shifts": "The blank only adds HfO₂ to HfO₂, which should shift nothing, yet its vacuum step lies 0.21 ± 0.05 V from that of the stack with no layer, for an unknown cause. So the zero of these shifts is unsure by about that much, and those from the blank were mostly more negative than the measured ones. This layer's mean shift is negative from the blank and positive from the stack with no layer, so the calculation doesn't show which way it moves a threshold.", "threshold_shift_of_all_cells_V": {"mean": -0.205, "standard_error": 0.078, "cells": 126, "mean_from_the_stack_with_no_layer": 0.014}, "r2SCAN": {"vacuum_step_hafnia_less_silica_eV": -1.876, "slab_gap_eV": 3.61, "highest_filled_state_shares": {"O": 0.83, "Si": 0.0, "Hf": 0.07, "Yb": 0.1, "P": 0.0}, "lowest_empty_state_shares": {"O": 0.15, "Si": 0.0, "Hf": 0.85, "Yb": 0.0, "P": 0.0}, "threshold_shift_V": 0.704, "largest_force_left_eV_per_angstrom": 0.315, "dopants": {"P": {"effective_coordination_number": 3.7, "oxygen_bond_angstrom": 1.537, "share_of_its_oxygens_on_Si": 0.0, "share_of_its_oxygens_on_Hf": 0.75}, "Yb": {"effective_coordination_number": 4.52, "oxygen_bond_angstrom": 2.187, "share_of_its_oxygens_on_Si": 0.33, "share_of_its_oxygens_on_Hf": 0.67}}, "Si_O_Si_bridges": 47, "oxygens_on_one_Si": 2, "O_O_bonds": 0}, "structure_from_the_learned_potentials": {"cell_angstrom": [10.5, 10.5, 28.0], "elements": "O Si O Si O O O Si O O Si Si O O Si Si O Si O Si O O O O O O Si O O Si Si O Si O O O O O O O O O Si O Si Si Si Si O O O O O O O O Si Si O O O O Si Si O O Si O O O O Si O O Hf O Hf O O O O O O O Hf Hf O Hf O O O O O O O O O O O Hf O Hf O O O Hf Hf O Hf O Hf O O O O Hf O O O O O Hf Hf Hf O Hf O Hf O O O O O Hf Hf O Hf Hf Hf O Hf O Hf O O Yb O O Yb P O O P O O O", "tags": "100110101110011100010110001110011100100000011001011110001000101100111110121121111111111222122111222222212111222122212121222111112221211222211122111111111111", "positions_angstrom": [[6.017, 0.958, 12.141], [8.084, 5.656, 6.481], [2.458, 1.23, 7.678], [0.812, 1.587, 11.7], [4.063, 6.084, 9.795], [4.621, 7.228, 5.386], [2.592, 3.136, 9.695], [8.967, 0.831, 7.066], [4.009, 7.241, 12.107], [5.738, 8.026, 10.226], [3.053, 3.368, 11.239], [7.81, 8.662, 6.683], [7.625, 8.585, 8.316], [8.541, 6.665, 10.713], [3.104, 6.329, 11.092], [6.556, 9.14, 9.391], [8.011, 5.58, 8.11], [2.859, 3.557, 5.648], [8.404, 7.239, 6.154], [8.089, 6.195, 12.259], [5.014, 1.647, 7.124], [0.009, 8.413, 12.944], [10.005, 2.534, 11.619], [6.356, 9.006, 6.051], [0.539, 3.223, 7.846], [4.599, 8.04, 7.85], [5.967, 2.294, 11.199], [9.23, 4.297, 9.921], [6.444, 6.25, 12.101], [5.016, 5.669, 5.8], [3.93, 6.607, 8.276], [7.307, 9.959, 10.55], [1.231, 7.392, 9.102], [2.74, 4.893, 11.698], [9.648, 1.973, 6.117], [4.716, 5.544, 7.378], [1.097, 0.91, 10.224], [10.43, 6.488, 8.834], [6.643, 5.344, 5.716], [5.637, 10.237, 8.64], [2.336, 6.854, 8.034], [2.965, 3.714, 7.26], [6.07, 1.26, 8.271], [7.379, 3.018, 11.427], [5.564, 7.555, 11.759], [10.417, 3.417, 6.327], [4.815, 8.59, 6.32], [9.909, 9.743, 12.374], [9.85, 0.458, 8.36], [9.819, 9.656, 10.746], [8.388, 10.173, 12.877], [2.125, 2.401, 12.13], [1.794, 7.128, 10.608], [3.967, 4.629, 5.054], [7.546, 1.38, 7.624], [0.984, 8.976, 8.926], [6.98, 10.159, 12.116], [3.644, 0.997, 6.536], [3.87, 9.921, 6.105], [9.304, 4.615, 6.097], [4.62, 3.106, 11.549], [1.226, 3.705, 5.345], [9.038, 5.816, 9.382], [8.874, 3.612, 11.344], [8.76, 9.914, 6.278], [3.258, 1.998, 5.289], [0.186, 10.246, 9.533], [6.139, 8.815, 12.71], [5.892, 2.119, 9.595], [8.829, 4.77, 12.469], [0.424, 0.455, 12.762], [2.073, 2.758, 8.212], [1.474, 2.46, 19.294], [3.256, 9.093, 21.125], [8.78, 3.604, 17.486], [8.266, 5.261, 18.532], [1.503, 7.979, 21.41], [10.378, 10.109, 17.36], [4.922, 2.56, 19.208], [1.675, 6.299, 14.683], [8.635, 8.724, 15.469], [5.24, 5.239, 18.454], [3.142, 2.398, 17.307], [10.372, 7.56, 17.216], [3.343, 0.983, 18.778], [3.378, 6.301, 18.824], [5.088, 0.007, 18.768], [10.254, 0.066, 22.513], [8.503, 4.164, 22.939], [5.002, 4.163, 22.946], [4.169, 8.867, 15.115], [8.505, 1.358, 22.888], [1.506, 9.418, 22.937], [8.59, 7.711, 19.246], [8.324, 6.935, 13.672], [10.372, 4.863, 17.224], [10.253, 9.094, 21.124], [8.502, 9.416, 22.939], [5.003, 6.606, 22.889], [3.255, 5.313, 22.515], [10.251, 1.316, 20.928], [3.256, 0.063, 22.516], [1.501, 6.607, 22.882], [8.608, 2.491, 19.238], [1.5, 1.359, 22.885], [10.301, 1.032, 18.802], [10.271, 6.287, 18.788], [1.618, 10.424, 19.113], [6.754, 0.064, 22.515], [3.256, 3.844, 21.124], [8.502, 2.728, 21.413], [8.252, 0.018, 18.555], [6.75, 3.844, 21.126], [3.255, 1.317, 20.933], [5.004, 9.414, 22.942], [1.524, 3.712, 17.687], [6.748, 6.567, 20.933], [8.06, 3.308, 15.564], [6.751, 9.095, 21.123], [3.154, 4.923, 17.036], [10.253, 6.566, 20.929], [8.502, 7.979, 21.413], [6.752, 5.312, 22.517], [1.512, 8.944, 17.673], [4.956, 7.596, 19.359], [8.705, 8.866, 17.382], [1.759, 8.919, 15.484], [4.728, 3.631, 17.325], [1.506, 4.165, 22.939], [3.255, 6.567, 20.931], [5.007, 1.357, 22.891], [3.039, 7.509, 17.324], [8.505, 6.605, 22.883], [3.345, 6.929, 15.414], [6.695, 6.667, 18.781], [10.255, 3.842, 21.124], [5.004, 7.976, 21.414], [1.505, 2.728, 21.412], [10.255, 5.313, 22.512], [1.438, 7.678, 19.305], [6.645, 1.119, 18.916], [6.903, 7.783, 17.159], [5.003, 2.726, 21.416], [6.752, 1.318, 20.931], [1.572, 5.17, 19.082], [10.381, 7.464, 14.697], [5.505, 3.231, 15.467], [6.851, 1.005, 15.298], [6.67, 7.877, 14.89], [3.027, 9.912, 15.407], [6.742, 2.535, 17.375], [5.195, 6.384, 15.093], [6.798, 2.416, 15.696], [10.407, 2.366, 17.286], [2.972, 0.601, 14.571], [3.058, 10.236, 16.991]]}, "structure_after_r2SCAN": {"cell_angstrom": [10.5, 10.5, 28.0], "elements": "O Si O Si O O O Si O O Si Si O O Si Si O Si O Si O O O O O O Si O O Si Si O Si O O O O O O O O O Si O Si Si Si Si O O O O O O O O Si Si O O O O Si Si O O Si O O O O Si O O Hf O Hf O O O O O O O Hf Hf O Hf O O O O O O O O O O O Hf O Hf O O O Hf Hf O Hf O Hf O O O O Hf O O O O O Hf Hf Hf O Hf O Hf O O O O O Hf Hf O Hf Hf Hf O Hf O Hf O O Yb O O Yb P O O P O O O", "tags": "100110101110011100010110001110011100100000011001011110001000101100111110121121111111111222122111222222212111222122212121222111112221211222211122111111111111", "positions_angstrom": [[6.077, 0.964, 12.143], [8.084, 5.656, 6.481], [2.458, 1.23, 7.678], [0.773, 1.594, 11.702], [4.075, 6.105, 9.804], [4.621, 7.228, 5.386], [2.577, 3.146, 9.702], [8.967, 0.831, 7.066], [4.026, 7.257, 12.13], [5.749, 8.037, 10.233], [3.026, 3.377, 11.252], [7.81, 8.662, 6.683], [7.625, 8.585, 8.316], [8.557, 6.664, 10.706], [3.116, 6.344, 11.099], [6.562, 9.147, 9.389], [8.011, 5.58, 8.11], [2.859, 3.557, 5.648], [8.404, 7.239, 6.154], [8.11, 6.186, 12.238], [5.014, 1.647, 7.124], [0.149, 8.399, 12.898], [9.918, 2.469, 11.593], [6.356, 9.006, 6.051], [0.539, 3.223, 7.846], [4.599, 8.04, 7.85], [5.949, 2.296, 11.201], [9.243, 4.297, 9.922], [6.469, 6.243, 12.092], [5.016, 5.669, 5.8], [3.93, 6.607, 8.276], [7.338, 9.972, 10.531], [1.231, 7.394, 9.099], [2.763, 4.911, 11.713], [9.648, 1.973, 6.117], [4.716, 5.544, 7.378], [1.101, 0.913, 10.235], [10.43, 6.488, 8.834], [6.643, 5.344, 5.716], [5.637, 10.237, 8.64], [2.336, 6.854, 8.034], [2.965, 3.714, 7.26], [6.07, 1.26, 8.271], [7.324, 3.095, 11.407], [5.591, 7.552, 11.762], [10.417, 3.417, 6.327], [4.815, 8.59, 6.32], [9.96, 9.717, 12.381], [9.85, 0.458, 8.36], [9.833, 9.667, 10.756], [8.418, 10.061, 12.89], [2.041, 2.466, 12.142], [1.804, 7.135, 10.606], [3.967, 4.629, 5.054], [7.546, 1.38, 7.624], [0.984, 8.976, 8.926], [7.023, 10.158, 12.097], [3.644, 0.997, 6.536], [3.87, 9.921, 6.105], [9.304, 4.615, 6.097], [4.577, 3.052, 11.572], [1.226, 3.705, 5.345], [9.043, 5.811, 9.373], [8.845, 3.608, 11.329], [8.76, 9.914, 6.278], [3.258, 1.998, 5.289], [0.192, 10.251, 9.529], [6.177, 8.819, 12.68], [5.875, 2.106, 9.602], [8.85, 4.763, 12.469], [0.42, 0.468, 12.786], [2.073, 2.758, 8.212], [1.749, 2.421, 19.191], [3.541, 9.047, 20.995], [9.056, 3.615, 17.411], [8.562, 5.26, 18.455], [1.789, 7.932, 21.28], [10.646, 10.075, 17.274], [5.251, 2.545, 19.111], [1.829, 6.364, 14.634], [8.87, 8.729, 15.41], [5.56, 5.239, 18.332], [3.439, 2.377, 17.243], [10.643, 7.544, 17.098], [3.619, 0.96, 18.672], [3.637, 6.307, 18.66], [5.38, 0.021, 18.626], [10.54, 0.02, 22.383], [8.788, 4.117, 22.809], [5.287, 4.116, 22.816], [4.455, 9.117, 14.97], [8.791, 1.311, 22.758], [1.791, 9.371, 22.807], [8.879, 7.696, 19.144], [8.397, 6.957, 13.627], [10.656, 4.843, 17.167], [10.538, 9.047, 20.994], [8.788, 9.369, 22.809], [5.288, 6.56, 22.759], [3.54, 5.267, 22.385], [10.536, 1.27, 20.798], [3.541, 0.016, 22.386], [1.786, 6.561, 22.752], [8.853, 2.465, 19.135], [1.785, 1.312, 22.756], [10.579, 1.009, 18.688], [10.563, 6.267, 18.677], [1.896, 10.395, 18.992], [7.039, 0.018, 22.385], [3.542, 3.797, 20.994], [8.787, 2.681, 21.283], [8.519, 0.002, 18.436], [7.035, 3.798, 20.996], [3.541, 1.27, 20.803], [5.29, 9.368, 22.812], [1.805, 3.693, 17.616], [7.034, 6.521, 20.803], [8.318, 3.571, 15.506], [7.036, 9.049, 20.993], [3.434, 4.861, 17.091], [10.539, 6.519, 20.799], [8.788, 7.932, 21.283], [7.038, 5.266, 22.387], [1.794, 8.933, 17.543], [5.224, 7.568, 19.232], [8.988, 8.843, 17.317], [2.073, 9.005, 15.349], [5.01, 3.622, 17.272], [1.792, 4.119, 22.809], [3.54, 6.52, 20.802], [5.292, 1.311, 22.761], [3.279, 7.481, 17.124], [8.79, 6.558, 22.753], [3.502, 7.196, 15.138], [6.971, 6.645, 18.679], [10.54, 3.795, 20.994], [5.289, 7.93, 21.284], [1.791, 2.681, 21.282], [10.54, 5.267, 22.382], [1.745, 7.66, 19.165], [6.934, 1.128, 18.789], [7.181, 7.781, 17.079], [5.288, 2.68, 21.286], [7.038, 1.272, 20.801], [1.831, 5.157, 19.004], [10.478, 7.388, 14.6], [5.788, 3.449, 15.405], [7.173, 1.313, 14.889], [6.843, 7.993, 14.838], [3.277, 10.08, 15.323], [7.043, 2.48, 17.194], [5.329, 6.578, 14.952], [7.088, 2.626, 15.517], [10.655, 2.355, 17.211], [3.123, 0.816, 14.578], [3.309, 10.271, 16.918]]}, "run_times": ["melt and quench of 2 cells with the learned potential PET-MAD, 64 runs (156 atoms): 1,892 to 5,159 s each on 4 vCPUs (AMD EPYC, Intel Xeon).", "r²SCAN relaxation in VASP, 128 runs (156 atoms): 728 to 9,802 s each on 16 vCPUs (AMD EPYC, Intel Xeon).", "HSE06 single point in VASP, 4 runs (156 atoms): 1,035 to 1,265 s each on 16 vCPUs (AMD EPYC, Intel Xeon)."]}